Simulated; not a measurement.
{"material": "amorphous Al₀.₆Zr₀.₄O₁.₇ on GaN", "family": "amorphous insulators on GaN and silicon carbide", "design": {"channel": "GaN", "host": "Al", "guest": "Zr", "share": 0.4, "nitrogen": 0}, "what": "band alignment of amorphous Al₀.₆Zr₀.₄O₁.₇ on GaN(0001)", "method": "The line-up is the mean of 10 stacks in r²SCAN, and the insulator's edges are the median of 6 vibrating cells in dielectric-dependent PBE0. All were quenched with the learned potential PET-MAD. The channel's edges are HSE06's, with spin–orbit coupling. The code is our DFT code, but for the channel's lattice and spin–orbit shift and the permittivity, which are VASP's. The interfaces are abrupt, with no interlayer. A stack has a gap if r²SCAN gives it over 0.3 eV at its one k-point. The others are averaged in, and the barriers are unsound if they are the majority. The optical permittivity is from r²SCAN in VASP.", "check_against_measurements": {"summary": "Barriers for holes were compared with 18 photoemission values from three groups, mostly of simple oxides on GaN. A change of insulator within one group's values was 0.63 eV off, against 1.03 eV for predicting no change, but among the metal oxides alone it was hardly better than predicting no change. Barriers for electrons failed the same check (1.6 eV off, no better than no change), and oxynitrides, the interface's own dipole and the other properties are unchecked.", "properties": {"barrier for holes": {"bar": "missed, with an error in a change of 0.63 eV, where 0.5 was allowed and predicting no change gives 1.03", "least_change_taken_as_resolved": "0.65 eV"}}, "failed": {"barrier for electrons": "an error in a change of 1.63 eV, against a bar of 0.50 and 1.60 for predicting no change"}}, "known_limit": "Against 12 measured cases on GaN and SiC, ten of this method's conduction edges were within about 0.8 eV, as often high as low. MgO's was about 3 eV too low, and that of an oxide of Al and Ti 1.5 eV too high. So a change in the barrier for electrons between insulators was no better than predicting none.", "caveats": ["By our own rule, a cell is partly crystallised if its cations' strongest Bragg peak is over half a perfect crystal's. Glassy ones have 0.15 to 0.4 of it, and some lie between.", "The hybrid's gaps of these glasses can miss those of real films by about 2 eV either way. Silica's is 9.9 eV against a measured 8.9 (Afanas'ev and Stesmans, 2000), and MgO's barriers on GaN are 2.3 eV for holes and 0.1 for electrons, against a measured 1.2 and 2.8 (Supardan and colleagues, 2019)."], "against_photoemission": "This very pair wasn't compared. In the check's Al₂O₃ on GaN, the insulator's conduction edge over the channel's valence edge is 0.13 eV above the median of 3 series of measurements (whose values span 0.8 eV), and the barrier for holes is within 0.1 eV of the median of 2 series of measurements (whose values span 0.8 eV). In the check's Al₀.₆₄Ti₀.₃₆O₁.₆₈ on GaN, the insulator's conduction edge over the channel's valence edge is 1.55 eV above one group's measured value, and the barrier for holes is 0.66 eV above one group's measured value. This design may miss by another amount.", "percent_of_stacks_with_a_gap": 100.0, "channel_gap_ev": 3.154, "values": {"electron_barrier_ev": 2.249, "hole_barrier_ev": 1.236, "insulator_gap_ev": 6.638, "density_g_cm3": 4.009, "optical_permittivity": 3.429}, "standard_errors_of_sampling": {"electron_barrier_ev": 0.138, "hole_barrier_ev": 0.11, "insulator_gap_ev": 0.129, "density_g_cm3": 0.057, "optical_permittivity": 0.051}, "partly_crystallised_but_counted_with_the_rest": {"stacks": "0 of 10", "cells_of_the_glass": "0 of 6"}, "definitions": "The barrier for holes is the channel's valence edge less the insulator's, and that for electrons is the insulator's conduction edge less the channel's. By our own rule, the glass's valence edge passes over one filled level for every 20 anions, which in oxides usually puts it 0.2 to 0.7 eV under the highest, and with nitrogen can put it further. Its conduction edge passes over up to as many empty levels that are spread over fewer than ten atoms.", "run_times": ["r²SCAN and HSE06 on the channel's crystal in our DFT code (4 atoms): 11 s on 16 vCPUs (Intel Xeon).", "melt, quench and vibrations of the glass with PET-MAD, 6 runs (108 atoms): 985 to 3,198 s each on 4 vCPUs (AMD EPYC, Intel Xeon).", "r²SCAN relaxation of the glass in our DFT code, 6 runs (108 atoms): 69 to 282 s each on 16 vCPUs (AMD EPYC, Intel Xeon).", "levels of the glass in our DFT code, once with HSE06 and twice with dielectric-dependent PBE0, 6 runs (108 atoms): 236 to 320 s each on 16 vCPUs (AMD EPYC).", "melt and quench of the insulator on the channel with PET-MAD, 10 runs (293 atoms): 756 to 1,630 s each on 16 vCPUs (AMD EPYC, Intel Xeon).", "r²SCAN relaxation of the stack in our DFT code, 10 runs (383 atoms): 380 to 723 s each on 16 vCPUs (AMD EPYC, Intel Xeon)."]}